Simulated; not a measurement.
{"material": "Zn₀.₀₆₂₅Mg₀.₉₃₇₅S₀.₀₆₂₅Se₀.₉₃₇₅/InP on InP(110)", "family": "junctions between semiconductors of different families", "design": {"substrate": "InP", "face": "110", "first": "Zn0.0625Mg0.9375S0.0625Se0.9375", "second": "InP"}, "junction": "Zn₀.₀₆₂₅Mg₀.₉₃₇₅S₀.₀₆₂₅Se₀.₉₃₇₅/InP on InP(110)", "substrate": "InP", "face": "110", "method": "VASP. Each layer is strained to the substrate's lattice and relaxed in r²SCAN+rVV10. Its band edges are HSE06's, plus the shift that spin–orbit coupling gives the valence edge in r²SCAN. A superlattice of the two, relaxed in r²SCAN, lines them up. An alloy's conduction edge is the centre of its lowest unfolded valley. Its valence edge comes from the centre of its cell's three top levels, split again by the standard three-band formula, with its parents' calculated splitting under this strain and the cell's own strength of spin–orbit coupling.", "check_against_measurements": {"summary": "Against 14 measured junctions between families, the barrier for holes missed by 0.38 eV on average and by up to 0.75. Ten have germanium or its tin alloy as one side, six of them from one laboratory, and all ten steps came out too large in size. Only two join a III–V to a II–VI, and both came out about 0.2 eV too small. The other two, with silicon and copper chloride, came out 0.6 eV too small, and silicon-rich layers were left out of these rules after that was seen. Ten were measured on (001), where the offset depends on the interface's make-up, and all were calculated on (110). Barriers for electrons missed by 0.34 on average, their changes were no better than predicting none, and the gaps weren't scored.", "properties": {"barrier for holes": {"bar": "missed, with values 0.38 eV off on average against a bar of 0.34, though its error in a change is 0.17 where predicting no change has 0.49", "least_change_taken_as_resolved": "0.65 eV"}}, "failed": {"barrier for electrons": "an error in a change of 0.34 eV, against a bar of 0.17 and 0.33 for predicting no change"}}, "limits": "The atoms are at rest and the interfaces abrupt. Each layer is taken as coherent and uniform, whether or not it could be grown so. This method's gaps are mostly too small, by up to about 0.3 eV in cubic III–V compounds, 0.5 in cubic II–VI ones and 0.9 in ZnO, so it can close a narrow gap that is really open. Real interfaces between families mix and dope each other, which is left out. Against the centre of the top levels in cells of 256 atoms, in r²SCAN without spin–orbit coupling, an alloy's valence edge was mostly within 0.04 eV, but up to 0.12 too low in alloys of very unlike anions, whose highest, partly localised level lay up to 0.18 above it. The small cell also mixes the valleys, so the conduction edge can lie 0.3 eV above the cell's lowest level, and is then uncertain by about 0.1.", "definition": "A barrier is the step in energy that a carrier meets in passing from the first layer into the second, as the mean of the superlattice's two interfaces. For electrons it is the second layer's conduction edge less the first's, and for holes the first layer's valence edge less the second's.", "barriers_eV": {"HSE06": {"electrons": -0.716, "holes": -1.417}, "HSE06 with spin–orbit coupling": {"electrons": -0.716, "holes": -1.329}}, "alignment_as_calculated": "of type I, with both carriers in the second layer", "first_layer": {"material": "Zn0.0625Mg0.9375S0.0625Se0.9375", "cell": "one special quasirandom structure of 32 atoms", "unstrained_a_by_Vegards_law_A": 5.898, "mean_strain_in_plane_percent": -0.22, "strain_along_growth_axis_percent": 0.24, "mean_tensile_stress_in_plane_GPa": -0.2, "mean_bond_lengths_A": {"Mg–S": 2.466, "Mg–Se": 2.564, "Zn–Se": 2.476}, "band_gap_eV": {"HSE06": 3.544, "HSE06 with spin–orbit coupling": 3.43}, "HSE06_valleys_above_conduction_edge_eV": {"Γ": [0.0], "X": [0.7, 0.7, 0.69], "Δ": [0.88, 0.88, 0.88], "L": [1.62, 1.62, 1.59, 1.6]}, "splitting_of_top_two_valence_bands_from_its_parents_under_this_strain_eV": 0.014, "small_cells_own_highest_level_above_the_valence_edge_eV": 0.001, "structure_before_relaxing": {"cell_A": [[8.323, 0.0, 0.0], [0.0, 11.77, 0.0], [0.0, 0.0, 8.352]], "symbols": ["Zn", "Se", "Mg", "S", "Mg", "Se", "Mg", "Se", "Mg", "Se", "Mg", "Se", "Mg", "Se", "Mg", "Se", "Mg", "Se", "Mg", "Se", "Mg", "Se", "Mg", "Se", "Mg", "Se", "Mg", "Se", "Mg", "Se", "Mg", "Se"], "positions_A": [[0.0, 0.0, 1.044], [0.0, 1.471, 3.132], [2.081, 2.942, 3.132], [2.081, 4.414, 1.044], [0.0, 0.0, 5.22], [0.0, 1.471, 7.308], [2.081, 2.942, 7.308], [2.081, 4.414, 5.22], [0.0, 5.885, 1.044], [0.0, 7.356, 3.132], [2.081, 8.828, 3.132], [2.081, 10.299, 1.044], [0.0, 5.885, 5.22], [0.0, 7.356, 7.308], [2.081, 8.828, 7.308], [2.081, 10.299, 5.22], [4.161, 0.0, 1.044], [4.161, 1.471, 3.132], [6.242, 2.942, 3.132], [6.242, 4.414, 1.044], [4.161, 0.0, 5.22], [4.161, 1.471, 7.308], [6.242, 2.942, 7.308], [6.242, 4.414, 5.22], [4.161, 5.885, 1.044], [4.161, 7.356, 3.132], [6.242, 8.828, 3.132], [6.242, 10.299, 1.044], [4.161, 5.885, 5.22], [4.161, 7.356, 7.308], [6.242, 8.828, 7.308], [6.242, 10.299, 5.22]]}, "structure_after_relaxing": {"cell_A": [[8.323, 0.0, 0.0], [0.0, 11.77, 0.0], [0.0, 0.0, 8.361]], "symbols": ["Zn", "Se", "Mg", "S", "Mg", "Se", "Mg", "Se", "Mg", "Se", "Mg", "Se", "Mg", "Se", "Mg", "Se", "Mg", "Se", "Mg", "Se", "Mg", "Se", "Mg", "Se", "Mg", "Se", "Mg", "Se", "Mg", "Se", "Mg", "Se"], "positions_A": [[0.01, -0.0, 1.052], [0.016, 1.439, 3.065], [2.075, 2.993, 3.054], [2.075, 4.423, 1.045], [0.002, 0.025, 5.227], [0.023, 1.434, 7.391], [2.077, 2.993, 7.401], [2.074, 4.376, 5.226], [0.059, 5.85, 1.047], [0.002, 7.333, 3.131], [2.067, 8.838, 3.145], [2.027, 10.34, 1.055], [-0.0, 5.865, 5.225], [0.005, 7.331, 7.322], [2.068, 8.838, 7.33], [2.08, 10.305, 5.235], [4.161, 0.016, 1.048], [4.143, 1.49, 3.128], [6.248, 2.928, 3.108], [6.244, 4.426, 1.041], [4.158, 0.026, 5.229], [4.151, 1.494, 7.328], [6.262, 2.93, 7.334], [6.246, 4.378, 5.221], [4.098, 5.834, 1.035], [4.149, 7.343, 3.112], [6.244, 8.829, 3.111], [6.301, 10.352, 1.042], [4.158, 5.87, 5.218], [4.155, 7.347, 7.324], [6.254, 8.835, 7.329], [6.24, 10.299, 5.22]]}}, "second_layer": {"material": "InP", "cell": "four atoms", "unstrained_a_by_Vegards_law_A": 5.885, "mean_strain_in_plane_percent": 0.0, "strain_along_growth_axis_percent": -0.0, "mean_tensile_stress_in_plane_GPa": -0.0, "mean_bond_lengths_A": {"In–P": 2.548}, "band_gap_eV": {"HSE06": 1.411, "HSE06 with spin–orbit coupling": 1.384}, "HSE06_valleys_above_conduction_edge_eV": {"Γ": [0.0], "L": [0.81, 0.81, 0.81, 0.81], "X": [0.97, 0.97, 0.97], "Δ": [1.04, 1.04, 1.04]}, "r2SCAN_splitting_of_top_two_valence_bands_eV": 0.0, "structure_before_relaxing": {"cell_A": [[4.161, 0.0, 0.0], [0.0, 5.885, 0.0], [0.0, 0.0, 4.161]], "symbols": ["In", "P", "In", "P"], "positions_A": [[0.0, 0.0, 1.04], [0.0, 1.471, 3.121], [2.081, 2.942, 3.121], [2.081, 4.414, 1.04]]}, "structure_after_relaxing": {"cell_A": [[4.161, 0.0, 0.0], [0.0, 5.885, 0.0], [0.0, 0.0, 4.161]], "symbols": ["In", "P", "In", "P"], "positions_A": [[0.0, 0.0, 1.04], [0.0, 1.471, 3.121], [2.081, 2.942, 3.121], [2.081, 4.414, 1.04]]}}, "superlattice_before_relaxing": {"cell_A": [[8.323, 0.0, 0.0], [0.0, 11.77, 0.0], [0.0, 0.0, 33.368]], "symbols": ["Zn", "Se", "Mg", "S", "Mg", "Se", "Mg", "Se", "Mg", "Se", "Mg", "Se", "Mg", "Se", "Mg", "Se", "Mg", "Se", "Mg", "Se", "Mg", "Se", "Mg", "Se", "Mg", "Se", "Mg", "Se", "Mg", "Se", "Mg", "Se", "Zn", "Se", "Mg", "S", "Mg", "Se", "Mg", "Se", "Mg", "Se", "Mg", "Se", "Mg", "Se", "Mg", "Se", "Mg", "Se", "Mg", "Se", "Mg", "Se", "Mg", "Se", "Mg", "Se", "Mg", "Se", "Mg", "Se", "Mg", "Se", "In", "P", "In", "P", "In", "P", "In", "P", "In", "P", "In", "P", "In", "P", "In", "P", "In", "P", "In", "P", "In", "P", "In", "P", "In", "P", "In", "P", "In", "P", "In", "P", "In", "P", "In", "P", "In", "P", "In", "P", "In", "P", "In", "P", "In", "P", "In", "P", "In", "P", "In", "P", "In", "P", "In", "P", "In", "P", "In", "P", "In", "P", "In", "P"], "positions_A": [[0.01, 11.77, 1.052], [0.016, 1.439, 3.065], [2.075, 2.993, 3.054], [2.075, 4.423, 1.045], [0.002, 0.025, 5.227], [0.023, 1.434, 7.391], [2.077, 2.993, 7.401], [2.074, 4.376, 5.226], [0.059, 5.85, 1.047], [0.002, 7.333, 3.131], [2.067, 8.838, 3.145], [2.027, 10.34, 1.055], [8.322, 5.865, 5.225], [0.005, 7.331, 7.322], [2.068, 8.838, 7.33], [2.08, 10.305, 5.235], [4.161, 0.016, 1.048], [4.143, 1.49, 3.128], [6.248, 2.928, 3.108], [6.244, 4.426, 1.041], [4.158, 0.026, 5.229], [4.151, 1.494, 7.328], [6.262, 2.93, 7.334], [6.246, 4.378, 5.221], [4.098, 5.834, 1.035], [4.149, 7.343, 3.112], [6.244, 8.829, 3.111], [6.301, 10.352, 1.042], [4.158, 5.87, 5.218], [4.155, 7.347, 7.324], [6.254, 8.835, 7.329], [6.24, 10.299, 5.22], [0.01, 11.77, 9.413], [0.016, 1.439, 11.426], [2.075, 2.993, 11.415], [2.075, 4.423, 9.407], [0.002, 0.025, 13.588], [0.023, 1.434, 15.752], [2.077, 2.993, 15.762], [2.074, 4.376, 13.587], [0.059, 5.85, 9.408], [0.002, 7.333, 11.492], [2.067, 8.838, 11.506], [2.027, 10.34, 9.416], [8.322, 5.865, 13.587], [0.005, 7.331, 15.684], [2.068, 8.838, 15.691], [2.08, 10.305, 13.597], [4.161, 0.016, 9.409], [4.143, 1.49, 11.489], [6.248, 2.928, 11.469], [6.244, 4.426, 9.403], [4.158, 0.026, 13.59], [4.151, 1.494, 15.689], [6.262, 2.93, 15.695], [6.246, 4.378, 13.582], [4.098, 5.834, 9.396], [4.149, 7.343, 11.473], [6.244, 8.829, 11.472], [6.301, 10.352, 9.403], [4.158, 5.87, 13.579], [4.155, 7.347, 15.686], [6.254, 8.835, 15.69], [6.24, 10.299, 13.581], [0.0, 0.0, 17.763], [0.0, 1.471, 19.843], [2.081, 2.942, 19.843], [2.081, 4.414, 17.763], [0.0, 0.0, 21.924], [0.0, 1.471, 24.005], [2.081, 2.942, 24.005], [2.081, 4.414, 21.924], [0.0, 0.0, 26.085], [0.0, 1.471, 28.166], [2.081, 2.942, 28.166], [2.081, 4.414, 26.085], [0.0, 0.0, 30.247], [0.0, 1.471, 32.327], [2.081, 2.942, 32.327], [2.081, 4.414, 30.247], [0.0, 5.885, 17.763], [0.0, 7.356, 19.843], [2.081, 8.828, 19.843], [2.081, 10.299, 17.763], [0.0, 5.885, 21.924], [0.0, 7.356, 24.005], [2.081, 8.828, 24.005], [2.081, 10.299, 21.924], [0.0, 5.885, 26.085], [0.0, 7.356, 28.166], [2.081, 8.828, 28.166], [2.081, 10.299, 26.085], [0.0, 5.885, 30.247], [0.0, 7.356, 32.327], [2.081, 8.828, 32.327], [2.081, 10.299, 30.247], [4.161, 0.0, 17.763], [4.161, 1.471, 19.843], [6.242, 2.942, 19.843], [6.242, 4.414, 17.763], [4.161, 0.0, 21.924], [4.161, 1.471, 24.005], [6.242, 2.942, 24.005], [6.242, 4.414, 21.924], [4.161, 0.0, 26.085], [4.161, 1.471, 28.166], [6.242, 2.942, 28.166], [6.242, 4.414, 26.085], [4.161, 0.0, 30.247], [4.161, 1.471, 32.327], [6.242, 2.942, 32.327], [6.242, 4.414, 30.247], [4.161, 5.885, 17.763], [4.161, 7.356, 19.843], [6.242, 8.828, 19.843], [6.242, 10.299, 17.763], [4.161, 5.885, 21.924], [4.161, 7.356, 24.005], [6.242, 8.828, 24.005], [6.242, 10.299, 21.924], [4.161, 5.885, 26.085], [4.161, 7.356, 28.166], [6.242, 8.828, 28.166], [6.242, 10.299, 26.085], [4.161, 5.885, 30.247], [4.161, 7.356, 32.327], [6.242, 8.828, 32.327], [6.242, 10.299, 30.247]]}, "superlattice_after_relaxing": {"cell_A": [[8.323, 0.0, 0.0], [0.0, 11.77, 0.0], [0.0, 0.0, 33.368]], "symbols": ["Zn", "Se", "Mg", "S", "Mg", "Se", "Mg", "Se", "Mg", "Se", "Mg", "Se", "Mg", "Se", "Mg", "Se", "Mg", "Se", "Mg", "Se", "Mg", "Se", "Mg", "Se", "Mg", "Se", "Mg", "Se", "Mg", "Se", "Mg", "Se", "Zn", "Se", "Mg", "S", "Mg", "Se", "Mg", "Se", "Mg", "Se", "Mg", "Se", "Mg", "Se", "Mg", "Se", "Mg", "Se", "Mg", "Se", "Mg", "Se", "Mg", "Se", "Mg", "Se", "Mg", "Se", "Mg", "Se", "Mg", "Se", "In", "P", "In", "P", "In", "P", "In", "P", "In", "P", "In", "P", "In", "P", "In", "P", "In", "P", "In", "P", "In", "P", "In", "P", "In", "P", "In", "P", "In", "P", "In", "P", "In", "P", "In", "P", "In", "P", "In", "P", "In", "P", "In", "P", "In", "P", "In", "P", "In", "P", "In", "P", "In", "P", "In", "P", "In", "P", "In", "P", "In", "P", "In", "P"], "positions_A": [[0.01, 11.834, 0.974], [0.017, 1.4, 3.075], [2.07, 2.937, 3.065], [2.082, 4.385, 1.065], [0.007, -0.023, 5.216], [0.017, 1.405, 7.361], [2.072, 2.948, 7.372], [2.077, 4.351, 5.216], [0.073, 5.833, 1.026], [0.009, 7.295, 3.131], [2.065, 8.803, 3.127], [2.016, 10.343, 1.06], [8.327, 5.841, 5.226], [0.01, 7.3, 7.321], [2.068, 8.809, 7.311], [2.082, 10.266, 5.216], [4.166, 0.004, 1.036], [4.147, 1.45, 3.141], [6.255, 2.877, 3.128], [6.241, 4.411, 1.075], [4.156, -0.018, 5.229], [4.148, 1.455, 7.318], [6.254, 2.891, 7.32], [6.247, 4.357, 5.219], [4.089, 5.838, 1.035], [4.153, 7.323, 3.128], [6.259, 8.788, 3.12], [6.317, 10.345, 1.069], [4.158, 5.85, 5.224], [4.154, 7.323, 7.323], [6.257, 8.797, 7.315], [6.242, 10.265, 5.214], [0.007, 11.74, 9.375], [0.016, 1.403, 11.389], [2.072, 2.943, 11.368], [2.081, 4.382, 9.373], [0.003, -0.038, 13.519], [0.0, 1.443, 15.627], [2.079, 2.959, 15.673], [2.077, 4.351, 13.512], [0.064, 5.797, 9.39], [0.009, 7.296, 11.465], [2.067, 8.807, 11.461], [2.028, 10.314, 9.386], [8.323, 5.832, 13.559], [-0.003, 7.329, 15.648], [2.08, 8.835, 15.692], [2.08, 10.254, 13.559], [4.165, -0.027, 9.391], [4.146, 1.449, 11.471], [6.251, 2.886, 11.447], [6.241, 4.389, 9.386], [4.157, -0.036, 13.555], [4.16, 1.447, 15.651], [6.243, 2.951, 15.688], [6.243, 4.354, 13.544], [4.098, 5.802, 9.384], [4.152, 7.322, 11.449], [6.256, 8.79, 11.442], [6.303, 10.316, 9.381], [4.159, 5.836, 13.539], [4.161, 7.324, 15.638], [6.24, 8.841, 15.681], [6.241, 10.255, 13.539], [-0.002, -0.051, 17.868], [-0.002, 1.527, 19.858], [2.079, 3.003, 19.834], [2.078, 4.409, 17.716], [-0.001, 0.048, 21.942], [-0.001, 1.515, 24.03], [2.079, 2.99, 24.024], [2.079, 4.456, 21.935], [-0.001, 0.046, 26.118], [-0.002, 1.512, 28.21], [2.08, 2.987, 28.198], [2.079, 4.457, 26.112], [0.001, 0.051, 30.308], [0.007, 1.442, 32.449], [2.077, 2.902, 32.29], [2.077, 4.463, 30.286], [-0.002, 5.833, 17.881], [-0.002, 7.414, 19.863], [2.079, 8.888, 19.837], [2.079, 10.294, 17.723], [-0.002, 5.931, 21.941], [-0.001, 7.402, 24.022], [2.079, 8.874, 24.017], [2.079, 10.343, 21.935], [-0.001, 5.93, 26.103], [-0.002, 7.399, 28.185], [2.082, 8.869, 28.177], [2.08, 10.343, 26.1], [-0.0, 5.944, 30.279], [0.01, 7.34, 32.396], [2.072, 8.788, 32.237], [2.083, 10.355, 30.25], [4.159, -0.052, 17.879], [4.16, 1.528, 19.862], [6.24, 3.003, 19.837], [6.241, 4.409, 17.722], [4.159, 0.048, 21.941], [4.16, 1.518, 24.022], [6.241, 2.988, 24.019], [6.241, 4.457, 21.935], [4.16, 0.046, 26.104], [4.162, 1.515, 28.186], [6.242, 2.989, 28.183], [6.242, 4.458, 26.101], [4.16, 0.061, 30.282], [4.157, 1.476, 32.392], [6.248, 2.877, 32.251], [6.246, 4.461, 30.267], [4.16, 5.833, 17.875], [4.16, 7.413, 19.861], [6.241, 8.89, 19.837], [6.24, 10.294, 17.719], [4.16, 5.932, 21.941], [4.16, 7.401, 24.025], [6.241, 8.874, 24.02], [6.24, 10.344, 21.936], [4.16, 5.929, 26.109], [4.162, 7.392, 28.198], [6.24, 8.874, 28.188], [6.241, 10.344, 26.105], [4.162, 5.943, 30.303], [4.153, 7.36, 32.414], [6.252, 8.77, 32.261], [6.24, 10.35, 30.272]]}, "run_times": ["r²SCAN+rVV10 relaxation of a strained layer in VASP, 2 runs (4 to 32 atoms): 53 to 4,354 s each on 16 vCPUs (AMD EPYC, Intel Xeon).", "r²SCAN and HSE06 levels of a strained layer in VASP, 2 runs (4 to 32 atoms): 90 to 1,748 s each on 16 vCPUs (AMD EPYC, Intel Xeon).", "r²SCAN levels of a strained layer, without and with spin–orbit coupling, in VASP, 2 runs (4 to 32 atoms): 52 to 656 s each on 16 vCPUs (AMD EPYC, Intel Xeon).", "r²SCAN relaxation of the superlattice in VASP (128 atoms): 3,670 s on 60 vCPUs (AMD EPYC)."]}